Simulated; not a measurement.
{"material": "amorphous SiO₂/largely crystalline HfO₂ with an oxide layer of Ag", "family": "dipole layers between amorphous silica and largely crystalline hafnia", "design": {"dopant": "Ag", "codopant": null, "share": 50}, "added_cations_1e14_per_cm2": {"Ag": 7.26}, "method": "Learned potentials made this structure. NEP89 quenched the two films, and PET-MAD relaxed them, and then, with every mass set to 25 u, melted the middle of the stack at 5000 K, held it at 3200 K for 4.5 ps, cooled it to 1400 K in 9 ps and then to 100 K, and relaxed it. r²SCAN at 500 eV (PAW, Γ point, dipole correction) then relaxed it for up to 12 steps, towards 0.12 eV/Å. Atoms tagged 0 stayed where the potentials put them, and those tagged 2 moved as one body. The undoped stacks' and crystalline oxides' values were calculated beforehand in the DFT code, with the same PAW files. A threshold shift is the vacuum step of a blank, which is the same stack with a layer of HfO₂, less this stack's.", "check_against_measurements": "This method missed its check: for six elements, differences between mean shifts were 0.32 V off, where 0.25 was allowed and predicting no change gives 0.44. That supports a large change's direction, and not its size. The other quantities are unchecked. No measured shift was compared for Ag.", "limits": "There is no silicon channel, gate metal or fixed charge, and the layer was put at the interface by hand. The potentials have no explicit long-range electrostatics. PET-MAD's energies favour large dipoles more than r²SCAN's do, so it probably exaggerates differences between layers. The slab's free faces can set its gap. The melt's height is fixed by an assumed volume for each oxide, which the added thickness mostly repeats.", "note": "This is one small glass. Its step scatters from glass to glass by 0.6 to 1.2 V, depending on the layer, so only the mean of many is a prediction. A state's shares are as the DFT code divides it among the atoms, and another division would give other shares.", "zero_of_the_shifts": "The blank only adds HfO₂ to HfO₂, which should shift nothing, yet its vacuum step lies 0.26 ± 0.05 V from that of the stack with no layer, for an unknown cause. So the zero of these shifts is unsure by about that much, and those from the blank were mostly more negative than the measured ones.", "threshold_shift_of_all_cells_V": {"mean": -0.943, "standard_error": 0.082, "cells": 121, "mean_from_the_stack_with_no_layer": -0.669}, "r2SCAN": {"vacuum_step_hafnia_less_silica_eV": -0.829, "slab_gap_eV": 2.62, "highest_filled_state_shares": {"Si": 0.01, "O": 0.41, "Hf": 0.02, "Ag": 0.56}, "lowest_empty_state_shares": {"Si": 0.03, "O": 0.46, "Hf": 0.08, "Ag": 0.43}, "threshold_shift_V": -1.004, "largest_force_left_eV_per_angstrom": 0.113, "dopants": {"Ag": {"effective_coordination_number": 3.34, "oxygen_bond_angstrom": 2.319, "share_of_its_oxygens_on_Si": 0.52, "share_of_its_oxygens_on_Hf": 0.7}}, "Si_O_Si_bridges": 44, "oxygens_on_one_Si": 8, "O_O_bonds": 0}, "structure_from_the_learned_potentials": {"cell_angstrom": [10.5, 10.5, 28.0], "elements": "Si O O O O Si O Si O O O O O O O O Si O O O O Si Si O Si Si Si Si O O O O O O O O O Si O O O Si Si O O O Si O Si Si Si Si O O Si O O O O O O O Si Si O O Si Si O Si O O Hf O O O Hf O O Hf O Hf Hf Hf O O O Hf Hf Hf O O O O O O O O O O O Hf O Hf Hf O O O Hf Hf O Hf O Hf O O O O O Hf Hf O O O O O Hf O O O O Hf Hf O Hf O O O O O O O Hf Hf O Ag Ag O O Ag O Ag Ag Ag Ag Ag", "tags": "111110011001101000000000011101110111111111001001100110110110101100000001212111111121211212121212122122221121111111212222212221112212211122221222111111111111", "positions_angstrom": [[1.505, 9.653, 11.084], [5.834, 3.533, 10.895], [8.513, 9.72, 13.001], [1.239, 8.168, 10.56], [4.267, 0.057, 10.322], [8.188, 0.898, 6.67], [1.486, 5.811, 5.022], [4.282, 10.279, 11.898], [9.489, 6.86, 11.09], [5.612, 6.841, 7.018], [10.018, 4.666, 8.281], [8.357, 3.423, 9.92], [9.282, 6.037, 13.478], [2.063, 1.444, 7.642], [8.746, 9.217, 10.265], [3.98, 1.221, 5.693], [5.26, 0.381, 6.264], [0.76, 6.857, 7.337], [5.217, 0.581, 7.864], [10.128, 4.132, 5.774], [8.543, 2.496, 6.997], [6.962, 6.324, 7.817], [1.515, 7.2, 5.931], [6.756, 0.891, 5.858], [4.861, 9.972, 8.972], [0.611, 6.737, 10.855], [9.405, 2.32, 10.489], [6.085, 8.408, 13.714], [9.312, 0.175, 5.696], [0.254, 1.901, 14.487], [7.54, 5.278, 11.604], [1.208, 6.213, 12.258], [3.102, 7.544, 6.144], [0.186, 10.241, 11.793], [5.432, 9.348, 12.539], [2.764, 9.662, 12.138], [6.255, 9.351, 9.54], [0.422, 5.818, 13.594], [1.793, 10.496, 9.757], [10.366, 1.662, 9.305], [6.642, 5.446, 9.153], [3.348, 2.014, 13.511], [1.259, 4.335, 5.735], [4.125, 8.691, 8.279], [1.235, 5.775, 9.713], [7.865, 5.227, 6.951], [2.407, 1.551, 6.011], [7.183, 7.432, 12.923], [8.337, 6.506, 12.215], [0.943, 5.465, 8.158], [9.067, 4.085, 7.03], [7.744, 9.163, 8.986], [8.497, 1.123, 11.125], [0.387, 9.993, 7.56], [9.052, 10.153, 11.567], [4.806, 7.583, 14.337], [1.448, 0.438, 5.315], [4.425, 1.215, 12.593], [2.058, 2.377, 12.592], [7.754, 7.709, 8.249], [10.183, 2.907, 11.82], [8.077, 10.421, 8.016], [7.048, 4.365, 10.32], [0.6, 2.789, 13.18], [0.643, 8.482, 5.378], [5.111, 9.277, 5.939], [0.287, 9.986, 5.937], [4.492, 8.036, 6.822], [2.027, 2.975, 5.277], [0.948, 0.635, 8.562], [1.867, 4.512, 7.238], [0.68, 4.272, 13.896], [8.429, 9.624, 21.44], [8.983, 6.032, 19.252], [4.548, 9.617, 22.926], [9.782, 4.84, 16.787], [9.625, 7.98, 18.846], [3.511, 8.158, 17.095], [8.605, 8.089, 17.143], [4.779, 6.489, 16.088], [6.676, 9.145, 15.062], [4.592, 7.97, 18.838], [0.594, 0.863, 22.537], [1.922, 9.305, 17.641], [7.314, 0.875, 21.157], [8.601, 2.668, 19.292], [8.376, 9.544, 19.326], [5.846, 0.87, 22.55], [7.111, 9.379, 17.066], [3.186, 6.108, 21.446], [3.267, 9.504, 19.346], [1.74, 9.61, 22.964], [3.554, 6.226, 19.275], [4.549, 6.112, 22.928], [5.098, 4.636, 17.492], [1.741, 6.108, 22.965], [0.796, 7.48, 17.736], [6.994, 6.124, 22.978], [1.744, 2.609, 22.964], [4.048, 3.33, 14.079], [4.599, 4.368, 20.963], [0.597, 7.861, 22.541], [4.595, 0.865, 20.965], [0.596, 4.36, 22.54], [1.559, 1.669, 16.186], [1.039, 10.064, 16.027], [4.552, 2.62, 22.92], [2.956, 1.061, 14.745], [9.872, 4.228, 18.739], [5.06, 3.276, 15.86], [2.984, 5.665, 16.494], [4.356, 0.897, 18.715], [0.862, 6.729, 14.83], [1.046, 5.887, 16.646], [9.842, 0.875, 20.953], [5.378, 1.889, 17.393], [9.846, 7.869, 20.958], [4.599, 7.86, 20.968], [9.799, 9.624, 22.911], [5.845, 4.37, 22.552], [8.432, 6.124, 21.446], [6.725, 2.55, 14.993], [7.317, 7.872, 21.16], [6.994, 2.621, 22.972], [6.991, 9.621, 22.97], [1.26, 4.775, 18.459], [3.29, 4.361, 18.37], [5.686, 9.781, 18.464], [2.068, 0.86, 21.149], [9.8, 6.118, 22.919], [3.404, 2.62, 19.36], [8.43, 2.624, 21.442], [3.185, 9.611, 21.447], [5.725, 5.112, 15.089], [9.47, 0.823, 18.664], [2.886, 3.141, 16.646], [9.843, 4.372, 20.957], [2.072, 7.859, 21.156], [7.316, 4.377, 21.162], [2.068, 4.36, 21.151], [0.33, 9.764, 18.806], [9.802, 2.62, 22.913], [5.847, 7.868, 22.555], [3.184, 2.612, 21.442], [8.291, 0.478, 17.109], [2.908, 9.17, 14.631], [6.724, 3.621, 18.568], [2.799, 0.628, 17.493], [0.197, 2.154, 17.741], [8.27, 3.68, 15.848], [5.977, 7.394, 17.448], [5.256, 4.944, 12.79], [6.63, 2.539, 12.714], [7.899, 0.842, 14.452], [10.098, 9.638, 14.518], [8.549, 6.856, 15.426]]}, "structure_after_r2SCAN": {"cell_angstrom": [10.5, 10.5, 28.0], "elements": "Si O O O O Si O Si O O O O O O O O Si O O O O Si Si O Si Si Si Si O O O O O O O O O Si O O O Si Si O O O Si O Si Si Si Si O O Si O O O O O O O Si Si O O Si Si O Si O O Hf O O O Hf O O Hf O Hf Hf Hf O O O Hf Hf Hf O O O O O O O O O O O Hf O Hf Hf O O O Hf Hf O Hf O Hf O O O O O Hf Hf O O O O O Hf O O O O Hf Hf O Hf O O O O O O O Hf Hf O Ag Ag O O Ag O Ag Ag Ag Ag Ag", "tags": "111110011001101000000000011101110111111111001001100110110110101100000001212111111121211212121212122122221121111111212222212221112212211122221222111111111111", "positions_angstrom": [[1.409, 9.576, 11.025], [5.728, 3.465, 10.719], [8.421, 9.446, 12.855], [1.025, 8.152, 10.42], [4.222, -0.014, 10.316], [8.188, 0.898, 6.67], [1.486, 5.811, 5.022], [4.184, 10.096, 11.867], [9.37, 6.707, 11.007], [5.612, 6.841, 7.018], [10.018, 4.666, 8.281], [8.278, 3.29, 9.807], [9.195, 6.04, 13.473], [2.063, 1.444, 7.642], [8.805, 9.172, 10.186], [3.98, 1.221, 5.693], [5.26, 0.381, 6.264], [0.76, 6.857, 7.337], [5.217, 0.581, 7.864], [10.128, 4.132, 5.774], [8.543, 2.496, 6.997], [6.962, 6.324, 7.817], [1.515, 7.2, 5.931], [6.756, 0.891, 5.858], [4.861, 9.972, 8.972], [0.496, 6.699, 10.808], [9.349, 2.261, 10.46], [5.909, 8.06, 13.596], [9.312, 0.175, 5.696], [0.156, 1.895, 14.446], [7.586, 4.984, 11.622], [1.112, 6.315, 12.251], [3.102, 7.544, 6.144], [0.15, 10.206, 11.8], [5.282, 9.132, 12.524], [2.68, 9.452, 12.046], [6.268, 9.373, 9.544], [0.317, 5.842, 13.562], [1.771, 10.478, 9.758], [10.348, 1.637, 9.295], [6.674, 5.452, 9.168], [3.182, 1.798, 13.428], [1.259, 4.335, 5.735], [4.125, 8.691, 8.279], [1.227, 5.738, 9.721], [7.865, 5.227, 6.951], [2.407, 1.551, 6.011], [6.998, 7.197, 12.719], [8.255, 6.324, 12.17], [0.943, 5.465, 8.158], [9.067, 4.085, 7.03], [7.746, 9.158, 8.968], [8.474, 1.039, 11.118], [0.387, 9.993, 7.56], [9.037, 10.056, 11.526], [4.643, 7.164, 14.127], [1.448, 0.438, 5.315], [4.314, 1.044, 12.541], [1.936, 2.294, 12.514], [7.754, 7.709, 8.249], [10.074, 2.908, 11.789], [8.077, 10.421, 8.016], [7.011, 4.268, 10.26], [0.512, 2.774, 13.135], [0.643, 8.482, 5.378], [5.111, 9.277, 5.939], [0.287, 9.986, 5.937], [4.492, 8.036, 6.822], [2.027, 2.975, 5.277], [0.948, 0.635, 8.562], [1.867, 4.512, 7.238], [0.633, 4.279, 13.825], [8.276, 9.086, 21.223], [8.828, 5.491, 19.034], [4.395, 9.079, 22.709], [9.698, 4.329, 16.587], [9.499, 7.409, 18.595], [3.372, 7.655, 16.877], [8.507, 7.467, 16.868], [4.606, 6.085, 15.881], [6.516, 8.706, 14.969], [4.432, 7.471, 18.645], [0.441, 0.325, 22.32], [1.768, 8.809, 17.436], [7.16, 0.337, 20.94], [8.456, 2.138, 19.084], [8.212, 8.981, 19.067], [5.692, 0.332, 22.333], [7.049, 8.827, 16.962], [3.033, 5.57, 21.229], [3.096, 8.982, 19.132], [1.586, 9.072, 22.747], [3.396, 5.728, 19.079], [4.395, 5.574, 22.711], [4.983, 4.19, 17.355], [1.587, 5.57, 22.748], [0.721, 6.936, 17.611], [6.84, 5.586, 22.761], [1.59, 2.071, 22.747], [3.895, 3.07, 14.07], [4.445, 3.83, 20.746], [0.443, 7.323, 22.324], [4.441, 0.327, 20.748], [0.442, 3.822, 22.323], [1.439, 1.236, 16.044], [0.862, 9.676, 15.875], [4.398, 2.082, 22.702], [2.733, 0.716, 14.522], [9.778, 3.687, 18.532], [5.012, 2.849, 15.76], [2.882, 5.142, 16.237], [4.235, 0.39, 18.504], [0.81, 6.656, 14.845], [0.951, 5.378, 16.432], [9.688, 0.337, 20.736], [5.277, 1.44, 17.251], [9.692, 7.331, 20.74], [4.445, 7.322, 20.751], [9.645, 9.086, 22.694], [5.692, 3.832, 22.335], [8.278, 5.586, 21.229], [6.584, 2.113, 14.82], [7.163, 7.334, 20.943], [6.841, 2.083, 22.755], [6.838, 9.083, 22.752], [1.152, 4.282, 18.258], [3.171, 3.845, 18.226], [5.542, 9.267, 18.281], [1.914, 0.322, 20.932], [9.646, 5.58, 22.702], [3.241, 2.079, 19.166], [8.276, 2.086, 21.224], [3.031, 9.073, 21.23], [5.752, 4.737, 14.977], [9.339, 0.296, 18.464], [2.782, 2.654, 16.532], [9.69, 3.834, 20.74], [1.918, 7.321, 20.939], [7.163, 3.839, 20.945], [1.914, 3.822, 20.934], [0.181, 9.245, 18.599], [9.648, 2.082, 22.696], [5.694, 7.33, 22.338], [3.031, 2.074, 21.225], [8.209, -0.054, 16.882], [2.594, 8.695, 14.416], [6.65, 3.249, 18.395], [2.709, 0.108, 17.264], [0.07, 1.681, 17.616], [8.38, 2.9, 15.618], [5.828, 6.89, 17.279], [5.124, 4.565, 12.675], [6.531, 2.168, 12.399], [7.578, 0.394, 14.204], [9.79, 9.122, 14.536], [7.717, 5.638, 15.674]]}, "run_times": ["melt and quench of 2 cells with the learned potential PET-MAD, 64 runs (156 atoms): 2,082 to 5,046 s each on 4 vCPUs (AMD EPYC, Intel Xeon).", "r²SCAN relaxation, 124 runs (156 atoms): 103 to 966 s each on 16 vCPUs (AMD EPYC, Intel Xeon).", "HSE06 single point, 4 runs (156 atoms): 426 to 676 s each on 16 vCPUs (AMD EPYC, Intel Xeon)."]}